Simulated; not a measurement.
{"formula": "HoMn2O5", "space_group": "Pbam", "property": "effective masses", "method": {"name": "r²SCAN+U without spin–orbit coupling or phonons, as the bare bands' conductivity masses, averaged over each edge's carriers at 300 K", "program": "Our DFT code and BoltzTraP2 26.3.1"}, "notes": ["A carrier's mass is the harmonic mean over directions.", "The distance to the next band is the least at one k-point, among the states within 0.1 eV of the edge.", "Real 4f levels, which are left out, can lie within the gap, and then take the place of a band edge.", "The moments are held in their order, which a real crystal may have lost at 300 K. Another order, even of nearly the same energy, can halve or double a heavy mass.", "Values are capped at 50 mₑ. A heavier mass is only rough, and the interpolation's noise can make it far too light.", "These masses can depend strongly on the U, and with the same U two codes differed by a quarter in one of our tests. Real carriers in such a crystal may hop as small polarons, which are left out.", "The remaining notes are on the crystal's structure and ground state.", "Ho is calculated as trivalent, with its 4f electrons held in the core, so their moment and levels are left out. Its PAW file is pslibrary's, regenerated with an added f projector that was set by agreement with VASP.", "In our tests on oxides, the gap in r²SCAN with a U missed measured ones by 0.5 eV on average, and was about as often too wide as too narrow.", "r²SCAN+U can choose the wrong magnetic order, or give one to a crystal that really has none."], "caution": "Some of these results are doubtful; see the notes after them.", "structure": {"cell": {"a": 7.211, "b": 8.462, "c": 5.679}, "sites": [["Ho", "4g", 0.1365, 0.3289, 0], ["Mn", "4e", 0, 0, 0.2542], ["Mn", "4h", 0.0865, 0.6512, 0.5], ["O", "4f", 0, 0.5, 0.27], ["O", "4g", 0.1636, 0.0567, 0], ["O", "4h", 0.1511, 0.0685, 0.5], ["O", "8i", 0.1066, 0.7939, 0.2414]], "relaxed_in": "r²SCAN+U (U = 1.7 eV on Mn)", "starting_structure": "a calculated one from the Materials Project"}, "values": {"electron_mass_mₑ": 4.5, "electron_masses_by_direction_mₑ": {"along c": 1.7, "along b": 19, "along a": 27}, "electron_density_of_states_mass_mₑ": 4.6, "effective_density_of_conduction_states_at_300_K_per_cm3": 2.5e+20, "distance_to_the_next_conduction_band_of_its_spin_eV": 0.0, "hole_mass_mₑ": 6.4, "hole_masses_by_direction_mₑ": {"along c": 4.2, "along a": 4.4, "along b": "over 50"}, "hole_density_of_states_mass_mₑ": 6.8, "effective_density_of_valence_states_at_300_K_per_cm3": 4.5e+20, "distance_to_the_next_valence_band_of_its_spin_eV": 0.0}, "ground_state": {"method": "r²SCAN+U", "program": "our DFT code", "energy_above_hull_meV_per_atom": 0, "magnetic_order_without_4f_moments": "antiferromagnetic"}, "notes_on_the_results": {"notes": ["Holes: 4.20 mₑ along c, 4.41 along a and 540 along b, with a harmonic mean of 6.43. Their density-of-states mass, with all bands and valleys, is 6.81 mₑ. At the edge's own wavevector, the next band of its spin lies 0.13 eV lower. Among the states within 0.1 eV of the edge, that vertical distance falls to zero.", "The gap of these bands, 1.75 eV, is well under HSE06's, 3.07, but HSE06 can overstate the gaps of such compounds, so either may be the nearer.", "The magnetic cell is twice as large as the crystal's primitive cell. That folds the bands, so the next band can be the same one, brought from another wavevector.", "A check of the slopes at some points suggests that the interpolation makes the holes about 7% too light."], "on_the_method": {"known_error": "We have no test on magnets or on bands as narrow as its electrons' and holes', whose masses depend strongly on the functional and the U, and whose real carriers often hop as small polarons."}}, "run_times": {"this_property": ["Our DFT code, r²SCAN+U single point with band energies, 9 runs (64 atoms, 64 k-points, spin-polarised): from 2.1 min (bands at 9 k-points) to 9.1 min (bands at 160 k-points) on 16 vCPUs (AMD EPYC), summing to 53 min.", "BoltzTraP2, band interpolation and Boltzmann transport (64 atoms, 20 bands, 247 irreducible k-points): 7 s on 4 vCPUs (Intel Xeon).", "Together these used 14 vCPU-hours."]}}